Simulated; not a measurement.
{"formula": "Ta2BSb", "space_group": "P6_3/mmc", "property": "relaxed structure and formation energy", "method": {"name": "r²SCAN", "program": "dft", "known_error": "On compounds other than oxides and halides in our tests, it missed measured formation enthalpies by 0.06 eV per atom and volumes by 1.6% on average. Its competing phases and elements may have used any of our builds. Put on one zero, their energies agreed within 0.13 meV per atom in nine of ten, but about one magnetic run in fifty ended in another state."}, "notes": ["A learned potential took the relaxation's first steps, and DFT finished it. No distortion of lower symmetry was looked for, except any that an order of spins or orbitals brings, so the crystal may be unstable against one.", "The values with spin–orbit coupling rest on a further run, with no atom moved. All the others leave it out.", "The hull is built from a list of measured and predicted phases of these elements, in the same method. Most of those were relaxed by a learned potential and then loosely by DFT, which in a few left the potential's cell as it was.", "In our tests the cohesive energies of 22 transition metals missed by 0.4 eV per atom on average, and a compound carries its elements' errors in proportion.", "The states at the Fermi level are averaged over about 0.1 eV.", "Our list of phases has no other structure of this formula, so none was compared."], "values": {"formation_energy_eV_per_atom": -0.45, "energy_above_hull_meV_per_atom": 93, "cohesive_energy_eV_per_atom": 6.61, "band_gap_eV": 0.0, "states_at_fermi_level_per_eV_per_atom": 0.27, "unenhanced_sommerfeld_coefficient_mJ_per_K2_per_mol_of_atoms": 0.64, "density_g_per_cm3": 12.56, "volume_Å3_per_atom": 16.34, "magnetic_order": "none", "formation_energy_with_spin_orbit_eV_per_atom": -0.454, "band_gap_with_spin_orbit_eV": 0.0, "states_at_fermi_level_with_spin_orbit_per_eV_per_atom": 0.24, "dimensions_of_bonding": 3, "is_polar": false, "nearest_neighbours_Å": {"Ta–B": 2.29, "Ta–Sb": 2.86}, "neighbours": {"Ta": "3 B at 2.29 Å, 3 Sb at 2.86 Å and 9 Ta (3 at 3.01 and 6 at 3.44 Å)", "B": "6 Ta at 2.29 Å [BTa₆ octahedron, angles 82 to 98°]", "Sb": "6 Ta at 2.86 Å [trigonal prism]"}, "shortest_distances_of_other_pairs_Å": {"Sb–Sb": 3.44}, "lowest_mixture_of_other_formulas": [{"formula": "TaB", "space_group": "Cmcm", "share_of_atoms": 0.5, "formation_energy_eV_per_atom": -0.884, "structure_is_from": "the Materials Project"}, {"formula": "Ta5Sb4", "space_group": "I4/m", "share_of_atoms": 0.375, "formation_energy_eV_per_atom": -0.208, "structure_is_from": "the Materials Project"}, {"formula": "TaSb2", "space_group": "C2/m", "share_of_atoms": 0.125, "formation_energy_eV_per_atom": -0.18, "structure_is_from": "the Materials Project"}], "energy_above_that_mixture_meV_per_atom": 93}, "structure": {"cell": {"a": 3.439, "c": 12.758}, "sites": [["Ta", "4f", "1/3", "2/3", 0.5888], ["B", "2a", 0, 0, 0], ["Sb", "2c", "1/3", "2/3", 0.25]], "relaxed_in": "r²SCAN", "before_relaxation": {"source": "a calculated one from the Open Quantum Materials Database", "space_group": "P6_3/mmc", "cell": {"a": 3.435, "c": 12.942}, "sites": [["Ta", "4f", "1/3", "2/3", 0.5881], ["B", "2a", 0, 0, 0], ["Sb", "2c", "1/3", "2/3", 0.25]]}}, "notes_on_the_results": {"notes": ["The formation energy is relative to bcc Ta, α-rhombohedral B and rhombohedral Sb.", "No lower state came from starting with parallel spins.", "Its electrons could fill whole bands, but these overlap the next by at least 0.82 eV."]}, "run_times": {"relaxation_and_ground_state": ["The learned potential PET-MAD, first guess at the structure, which DFT may not use (8 atoms): 15 s on 4 vCPUs (AMD EPYC).", "r²SCAN single point, 5 runs (8 atoms): from 9 s (300 k-points, light settings) to 15 s (300 k-points, spin-polarised, light settings) on 4 vCPUs, summing to 58 s.", "r²SCAN relaxation (8 atoms, 363 k-points, 6 steps): 18 s on 4 vCPUs (Intel Xeon).", "r²SCAN relaxation (8 atoms, 784 k-points, 5 steps): 9 s on 16 vCPUs (AMD EPYC).", "r²SCAN single point with band energies (8 atoms, 432 k-points, bands at 180 k-points): 11 s on 4 vCPUs (AMD EPYC).", "r²SCAN single point with density of states (8 atoms, 243 k-points, 1,944-point k-mesh for the density of states): 24 s on 4 vCPUs (Intel Xeon).", "r²SCAN+SOC single point with density of states (8 atoms, 243 k-points, 1,944-point k-mesh for the density of states): 17 s on 16 vCPUs (AMD EPYC).", "Together these used 15 vCPU-minutes."]}}